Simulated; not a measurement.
{"formula": "LiTiO(PO4)", "space_group": "Pnma", "property": "Seebeck coefficient against doping and temperature", "of": {"carriers": "electrons"}, "method": {"name": "Boltzmann equation at a constant relaxation time, on r²SCAN's bands with spin–orbit coupling", "program": "The DFT code and BoltzTraP2 26.3.1", "known_error": "In our only tests with gaps over 1 eV in r²SCAN, on three oxides and TiCoSb, whose gaps reach 2.2 eV, it fell short of all 14 measured coefficients, typically by a third."}, "notes": ["BoltzTraP2 interpolated the bands from 103 k-points that symmetry leaves distinct, and misses further points near the edges by about 1 meV.", "Each mass is that of one parabolic band with as many electrons and the same conductivity or Seebeck coefficient.", "The values without an axis are for grains of all orientations side by side.", "While one sign of carrier conducts, the coefficient depends on how the relaxation time changes with energy, and not on its length. The second set of values has scattering in proportion to the density of states, which in doped crystals missed measurements by more, nearly always falling short, and sometimes had the wrong sign.", "Doping only moves the Fermi level in the static crystal's bands, which is crude at 10²¹ per cm³. Phonon drag and polarons are left out, and whether the crystal can be so doped or so heated isn't calculated.", "The remaining notes are on the crystal's structure and ground state.", "In a wide-gap oxide of Ti, V, Nb, Ta, Mo or W, the gap in r²SCAN is typically 0 to 15% below the measured edge of absorption, by our tests."], "caution": "Some of these results are doubtful; see the notes after them.", "values": {"net_doping_per_cm3": [1e+18, 1e+19, 1e+20, 1e+21], "seebeck_coefficient_microvolt_per_K": {"300 K": [-799, -600, -402, -203], "600 K": [-848, -650, -452, -253], "900 K": [-876, -678, -479, -281]}, "seebeck_coefficient_with_scattering_by_density_of_states_microvolt_per_K": {"300 K": [-774, -575, -377, -184], "600 K": [-866, -668, -470, -276], "900 K": [-907, -709, -511, -314]}, "seebeck_coefficient_by_axis_microvolt_per_K": {"a": {"300 K": [-768, -570, -371, -170], "600 K": [-808, -610, -411, -210], "900 K": [-842, -645, -447, -249]}, "b": {"300 K": [-831, -633, -434, -235], "600 K": [-875, -677, -478, -278], "900 K": [-894, -696, -498, -298]}, "c": {"300 K": [-761, -563, -364, -160], "600 K": [-790, -592, -393, -190], "900 K": [-810, -612, -413, -211]}}, "conductivity_over_relaxation_time_1e18_per_ohm_m_s": {"300 K": [0.002, 0.02, 0.2, 2.0], "600 K": [0.0016, 0.016, 0.16, 1.5], "900 K": [0.0014, 0.014, 0.14, 1.3]}, "conductivity_over_relaxation_time_by_axis_1e18_per_ohm_m_s": {"a": {"300 K": [0.0015, 0.015, 0.15, 1.4], "600 K": [0.0009, 0.009, 0.09, 0.82], "900 K": [0.00065, 0.0065, 0.065, 0.61]}, "b": {"300 K": [0.0031, 0.031, 0.31, 3.2], "600 K": [0.0031, 0.031, 0.31, 3.1], "900 K": [0.003, 0.03, 0.3, 2.9]}, "c": {"300 K": [0.0015, 0.015, 0.15, 1.3], "600 K": [0.00077, 0.0077, 0.077, 0.69], "900 K": [0.0005, 0.005, 0.049, 0.45]}}, "fermi_level_above_the_conduction_band_bottom_eV": {"300 K": [-0.19, -0.13, -0.07, 0.0], "600 K": [-0.42, -0.3, -0.18, -0.06], "900 K": [-0.66, -0.48, -0.3, -0.12]}, "conductivity_mass_in_electron_masses": {"300 K": [14, 14, 14, 14], "600 K": [18, 18, 18, 19], "900 K": [21, 21, 21, 21]}, "seebeck_mass_in_electron_masses": {"300 K": [11, 11, 11, 9.9], "600 K": [7.8, 7.8, 7.8, 7.5], "900 K": [6.4, 6.5, 6.4, 6.3]}, "highest_power_factor_over_relaxation_time_1e10_W_per_m_K2_s": {"300 K": 8.1, "600 K": 9.7, "900 K": 10}, "doping_at_that_power_factor_per_cm3": {"300 K": 1e+21, "600 K": 1e+21, "900 K": 1e+21}, "seebeck_coefficient_at_that_power_factor_microvolt_per_K": {"300 K": -203, "600 K": -253, "900 K": -281}, "gap_of_these_bands_eV": 3.66}, "structure": {"cell": {"a": 7.377, "b": 6.385, "c": 7.244}, "sites": [["Li", "4a", 0, 0, 0], ["Ti", "4c", 0.1654, 0.25, 0.2796], ["P", "4c", 0.374, 0.25, 0.8714], ["O", "4c", 0.0489, 0.25, 0.5141], ["O", "4c", 0.206, 0.25, 0.9984], ["O", "4c", 0.3889, 0.25, 0.3456], ["O", "8d", 0.1282, 0.5563, 0.2464]], "relaxed_in": "r²SCAN", "starting_structure": "a measured one from the Crystallography Open Database"}, "ground_state": {"method": "r²SCAN", "program": "dft", "energy_above_hull_meV_per_atom": 0, "magnetic_order": "none"}, "notes_on_the_results": {"notes": ["The electrons are so heavy that they may hop rather than move in bands, which the calculation assumes.", "The bands have a gap of 3.66 eV, against a gap of 3.66 eV without spin–orbit coupling.", "Within 0.3 eV of their bottom, the conduction bands have minima at Γ (one valley), at the zone-boundary point k = (0.5, 0, 0) (one valley, 0.04 eV higher) and at the zone-boundary point k = (0, 0.5, 0) (one valley, shared by 2 bands, 0.14 eV higher). Here k is in the reciprocal axes of the conventional cell. Valleys with a barrier of under 15 meV between them count as one.", "The highest power factor is sought among the dopings of 10¹⁷ to 10²¹ per cm³ that give the coefficient the carriers' own sign, and leave the Fermi level within 0.5 eV of the gap. At 300, 600 and 900 K it is still rising at one of those limits."]}, "run_times": {"this_property": ["r²SCAN+SOC single point with band energies, 4 runs (32 atoms, 36 k-points): from 38 s (bands at 30 k-points) to 1.7 min (bands at 109 k-points) on 16 vCPUs (Intel Xeon), summing to 4.7 min.", "BoltzTraP2, band interpolation and Boltzmann transport (32 atoms, 28 bands, 103 irreducible k-points): 6 s on 4 vCPUs (AMD EPYC).", "BoltzTraP2, band interpolation and search for valleys (32 atoms, 28 bands, 103 irreducible k-points): 2 s on 4 vCPUs (AMD EPYC).", "Together these used 76 vCPU-minutes."]}}